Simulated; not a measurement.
{"title": "The residual resistivity of amorphous Ru54Al36C10", "composition, at.%": {"Ru": 54.3, "Al": 35.7, "C": 10.0}, "series": ["The residual resistivity of amorphous Ru–Al–C with Ru:Al about 3:2", "The residual resistivity of amorphous Ru–Al–C with about 10 at.% C"], "method": "The Kubo–Greenwood formula, summed by our own script on the levels and velocities of plane-wave PAW DFT in VASP 6.6.1, in r²SCAN, PBEsol and LDA, all on structures that PBEsol relaxed at 520 eV on 2×2×2 k-points. Each method has one self-consistent run on each cell, on 8 other inequivalent k-points, at 400 eV, with a Gaussian smearing of 0.1 eV and the PBE PAW datasets C, Al and Ru. The runs have no spin, and no moments were tried. A periodic cell conducts perfectly by itself, so each one's conductivity, as a mean over directions, was summed with an added scattering rate η of 0.1 to 0.5 eV (a Lorentzian's half width), and fitted to 1/(ρ + aη) + cη. The result is the cells' mean ρ, and the extrapolation is our own. The atoms are at rest, so it leaves out phonons, as well as grain boundaries, surfaces, spin–orbit coupling and localisation beyond the cell.", "structures found by": "Three glasses of 140 atoms in a cube were quenched on the learned potential PET-MAD-XS, which has no spin, with every mass set to 40 u. Each random packing was held at 4200 K for 4 ps, cooled to 1260 K at a fixed volume, in 20 ps, and then further at zero pressure. The learned potential PET-MAD relaxed its atoms, and PBEsol then relaxed those and its volume. That is a far faster quench than any real one, and a deposited film may be less dense, differently ordered, partly crystalline or of several phases.", "our tests": "We haven't tested the size of the glass's cell, or the speed of its quench.", "lab check": "This method missed its lab check on glasses. r²SCAN (or PBEsol, for one with moments) was off by a factor of 1.5 on average, where our limit for passing is 1.35, against the measured resistivities of 14 amorphous alloys of transition metals with Si, Al or N. It was too low for 12 of them, and sevenfold too low for the richest in Si. It also put two of Ti with Si in the wrong order, among three pairs that differ only in composition. All were of two elements, only one had N, and none had Cu, Ru, Rh, Ir, B, C, O or two transition metals.", "results": {"r²SCAN": {"the residual resistivity, in µΩ·cm": 214, "the same from each cell alone, µΩ·cm": [236, 199, 208], "the same from η of 0.2 to 0.6 eV, µΩ·cm": 209, "states at the Fermi level, per eV and atom": 0.59}, "PBEsol": {"the residual resistivity, in µΩ·cm": 201, "the same from each cell alone, µΩ·cm": [220, 186, 197], "the same from η of 0.2 to 0.6 eV, µΩ·cm": 196, "states at the Fermi level, per eV and atom": 0.65}, "LDA": {"the residual resistivity, in µΩ·cm": 199, "the same from each cell alone, µΩ·cm": [217, 184, 195], "the same from η of 0.2 to 0.6 eV, µΩ·cm": 194, "states at the Fermi level, per eV and atom": 0.65}}, "the methods' range, as % of their mean": 7, "the relaxed cells, in PBEsol": {"density, g/cm³": 8.23, "shortest and typical distance from an atom of the first element to the nearest of the second, Å": {"C–C": [2.73, 3.24], "C–Al": [2.04, 2.28], "C–Ru": [1.89, 1.97], "Al–Al": [2.47, 2.69], "Al–Ru": [2.37, 2.49], "Ru–Ru": [2.39, 2.59]}}, "the first cell": {"vectors, Å": [[12.291, 0.0, 0.0], [0.0, 12.291, 0.0], [0.0, 0.0, 12.291]], "atoms, Å": [["C", 1.55, 7.85, 4.71], ["C", 7.17, 1.85, 2.49], ["C", 0.65, 10.88, 6.61], ["C", 10.75, 4.44, 11.16], ["C", 8.13, 9.27, 10.05], ["C", 11.47, 6.07, 5.47], ["C", 0.97, 3.58, 0.45], ["C", 2.38, 3.86, 9.92], ["C", 3.0, 10.35, 0.18], ["C", 7.96, 1.99, 7.24], ["C", 6.17, 9.7, 2.88], ["C", 8.43, 4.74, 5.04], ["C", 9.85, 11.09, 6.96], ["C", 8.09, 1.75, 11.06], ["Al", 0.25, 1.18, 4.92], ["Al", 3.48, 11.83, 3.14], ["Al", 4.45, 11.59, 9.55], ["Al", 8.43, 4.94, 9.03], ["Al", 9.97, 11.71, 8.99], ["Al", 5.64, 5.56, 8.33], ["Al", 4.87, 7.35, 0.02], ["Al", 1.76, 3.93, 6.87], ["Al", 5.12, 2.23, 0.06], ["Al", 9.72, 9.16, 5.68], ["Al", 7.02, 9.28, 5.9], ["Al", 9.08, 3.68, 1.63], ["Al", 6.29, 9.75, 9.0], ["Al", 5.89, 7.05, 4.58], ["Al", 9.83, 12.17, 11.82], ["Al", 7.73, 7.32, 7.83], ["Al", 3.7, 1.87, 10.14], ["Al", 6.74, 1.02, 5.77], ["Al", 9.86, 0.95, 1.91], ["Al", 7.21, 0.13, 8.33], ["Al", 8.79, 8.66, 0.99], ["Al", 5.14, 7.62, 9.72], ["Al", 5.62, 0.23, 1.77], ["Al", 5.85, 3.45, 9.73], ["Al", 1.44, 9.8, 9.09], ["Al", 3.92, 3.25, 2.2], ["Al", 9.64, 10.78, 3.25], ["Al", 0.61, 9.33, 11.86], ["Al", 10.41, 4.14, 4.91], ["Al", 0.21, 12.04, 0.2], ["Al", 2.81, 5.81, 0.82], ["Al", 7.27, 5.93, 0.84], ["Al", 0.58, 6.5, 11.39], ["Al", 12.21, 10.2, 3.35], ["Al", 6.0, 11.21, 11.84], ["Al", 9.75, 6.22, 2.08], ["Al", 3.17, 4.71, 4.22], ["Al", 3.06, 6.92, 7.8], ["Al", 9.91, 1.19, 4.57], ["Al", 4.13, 8.02, 2.79], ["Al", 0.45, 7.44, 7.8], ["Al", 0.3, 7.81, 1.78], ["Al", 10.05, 9.65, 10.99], ["Al", 10.66, 3.31, 8.89], ["Al", 8.19, 8.15, 3.65], ["Al", 4.14, 2.71, 5.87], ["Al", 11.57, 1.29, 10.23], ["Al", 2.08, 1.27, 1.53], ["Al", 0.71, 3.73, 4.62], ["Al", 4.09, 9.8, 5.39], ["Ru", 7.39, 10.61, 1.57], ["Ru", 7.89, 0.29, 3.33], ["Ru", 5.95, 11.13, 4.1], ["Ru", 11.24, 2.92, 3.04], ["Ru", 4.12, 0.25, 5.43], ["Ru", 6.83, 8.79, 11.45], ["Ru", 1.39, 4.09, 2.24], ["Ru", 1.79, 10.87, 1.59], ["Ru", 2.07, 0.19, 9.24], ["Ru", 6.66, 5.95, 10.61], ["Ru", 9.11, 7.52, 10.07], ["Ru", 7.56, 5.61, 3.36], ["Ru", 1.33, 6.01, 5.74], ["Ru", 8.34, 11.32, 5.6], ["Ru", 11.49, 9.83, 7.63], ["Ru", 4.63, 10.19, 1.52], ["Ru", 1.77, 9.09, 6.42], ["Ru", 1.37, 5.31, 8.91], ["Ru", 3.79, 9.31, 8.45], ["Ru", 10.24, 7.43, 7.7], ["Ru", 0.98, 2.51, 8.85], ["Ru", 11.36, 4.72, 0.9], ["Ru", 6.16, 1.09, 10.48], ["Ru", 7.69, 0.98, 0.56], ["Ru", 4.41, 5.29, 6.27], ["Ru", 4.52, 1.1, 7.87], ["Ru", 10.96, 10.3, 0.99], ["Ru", 11.97, 11.15, 10.25], ["Ru", 8.97, 3.66, 6.81], ["Ru", 8.31, 2.36, 9.2], ["Ru", 5.1, 4.78, 0.06], ["Ru", 11.67, 2.57, 6.66], ["Ru", 2.49, 1.92, 3.89], ["Ru", 7.07, 5.52, 6.21], ["Ru", 10.52, 8.34, 3.05], ["Ru", 12.13, 0.33, 2.68], ["Ru", 4.97, 5.66, 2.49], ["Ru", 2.2, 9.28, 3.55], ["Ru", 6.36, 3.21, 7.25], ["Ru", 2.85, 3.57, 11.95], ["Ru", 6.44, 8.01, 1.99], ["Ru", 8.02, 11.21, 10.45], ["Ru", 1.73, 11.55, 4.99], ["Ru", 2.91, 11.29, 7.22], ["Ru", 11.57, 5.11, 7.21], ["Ru", 8.22, 3.01, 3.93], ["Ru", 8.63, 9.68, 8.05], ["Ru", 9.9, 2.63, 11.62], ["Ru", 11.89, 5.79, 3.48], ["Ru", 5.76, 4.12, 4.42], ["Ru", 11.08, 5.79, 9.63], ["Ru", 11.21, 11.36, 5.43], ["Ru", 3.62, 12.24, 12.02], ["Ru", 2.08, 1.42, 6.78], ["Ru", 6.49, 3.56, 1.89], ["Ru", 9.17, 5.46, 11.62], ["Ru", 9.52, 6.53, 5.15], ["Ru", 5.46, 1.74, 3.75], ["Ru", 2.04, 6.59, 3.08], ["Ru", 12.27, 0.17, 7.72], ["Ru", 4.11, 9.57, 11.08], ["Ru", 3.5, 7.41, 5.15], ["Ru", 3.79, 5.45, 10.28], ["Ru", 5.4, 7.86, 7.03], ["Ru", 3.68, 3.65, 8.33], ["Ru", 9.65, 0.87, 7.05], ["Ru", 1.49, 1.46, 11.3], ["Ru", 7.41, 3.55, 11.63], ["Ru", 11.87, 8.01, 5.31], ["Ru", 10.77, 7.53, 0.05], ["Ru", 5.66, 11.06, 6.95], ["Ru", 0.35, 3.94, 10.91], ["Ru", 11.95, 2.14, 0.72], ["Ru", 11.76, 8.3, 9.84], ["Ru", 2.58, 8.33, 0.77], ["Ru", 2.6, 7.62, 10.36]]}, "run_times": ["melting and quenching, on the learned potential PET-MAD-XS, 3 runs (140 atoms): 1,175 to 1,197 s each on 4 vCPUs (Intel Xeon).", "relaxations with the learned potential PET-MAD, and not DFT, 3 runs (140 atoms): 27 to 32 s each on 4 vCPUs (AMD EPYC).", "PBEsol relaxation, in VASP, 10 runs (140 atoms): 671 to 3,352 s each on 32 vCPUs (AMD EPYC, Intel Xeon).", "r²SCAN single point with optical matrix elements, in VASP, 3 runs (140 atoms): 1,118 to 1,222 s each on 32 vCPUs (AMD EPYC, Intel Xeon).", "PBEsol single point with optical matrix elements, in VASP, 3 runs (140 atoms): 532 to 712 s each on 32 vCPUs (AMD EPYC, Intel Xeon).", "LDA single point with optical matrix elements, in VASP, 3 runs (140 atoms): 552 to 919 s each on 32 vCPUs (AMD EPYC, Intel Xeon)."]}